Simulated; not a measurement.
{"formula": "Sr5(AsO4)3F", "space_group": "P6_3/m", "property": "lattice thermal conductivity", "of": {"temperature_K": 300}, "method": {"name": "the phonons' Boltzmann equation with three-phonon, four-phonon and isotope scattering, and wave-like tunnelling between branches, on forces from r²SCAN", "program": "The DFT code, phono3py 4.13 and FourPhonon 1.3, with our own scripts for the force constants", "known_error": "In our tests near 300 K, some in PBEsol, crystals that were too anharmonic for this method or had imaginary modes came out at 0.3 to 4 times the measured value."}, "notes": ["An element's sites are numbered in the order in which the structure lists them.", "Wavevectors q are in the reciprocal axes of the conventional cell.", "The remaining notes are on the crystal's structure and ground state.", "The gap in r²SCAN is typically 20 to 30% too narrow, by our tests."], "caution": "Some of these results are doubtful; see the notes after them.", "values": {"conductivity_W_per_m_K": null}, "structure": {"cell": {"a": 10, "c": 7.423}, "sites": [["Sr", "4f", "1/3", "2/3", 0.0008], ["Sr", "6h", 0.0104, 0.25, 0.25], ["As", "6h", 0.3997, 0.3684, 0.25], ["O", "6h", 0.1624, 0.6776, 0.25], ["O", "6h", 0.5299, 0.1251, 0.25], ["O", "12i", 0.0914, 0.3433, 0.5675], ["F", "2a", 0, 0, 0.25]], "relaxed_in": "r²SCAN", "starting_structure": "a measured one from the Crystallography Open Database"}, "ground_state": {"method": "r²SCAN", "program": "dft", "energy_above_hull_meV_per_atom": 0, "magnetic_order": "none"}, "notes_on_the_results": {"notes": ["The conductivity isn't settled, since at 300 K the calculated widths of its phonons are on average 9.8% of their frequencies, and we trust this perturbation theory only up to 8%. Without four-phonon scattering, whose calculated rates are unsure once they are so high, the mean width would be 5.4%. The fitted force constants give no imaginary phonon.", "The solution itself came to 0.94 W/(m K), as a mean over directions. That and the figures below may be far off, and count as no values. In our tests, crystals that were too anharmonic mostly came out at 0.4 to 0.9 times their measured conductivities, but CuI at 4 times. The force constants were fitted to the forces in 34 randomly displaced supercells, with Born charges found by perturbation theory with r²SCAN.", "By direction, the solution came to 0.94 W/(m K) in the plane of a and b, and 0.95 along c.", "The heat capacity is 2.12 MJ/(m³ K). In displacements as large as classical thermal motion's, the cubic forces are 17% of the harmonic ones. The strongest bonds set that figure, which says little of a loosely held atom. Over all the modes, most of which carry little heat, the phonons' widths are on average 9.8% of their frequencies, and would be 5.4% without four-phonon scattering. Four-phonon collisions make 27% of the scattering of those that carry the heat.", "Half of the heat is carried by phonons below 39 cm⁻¹, and nine tenths below 165, in a spectrum that reaches 876 and whose widest gap runs from 458 to 806. Half is carried by free paths of over 10 nm, in modes that hold 0.21% of the heat capacity. Half is carried by phonons that are faster than 2.8 km/s, and half by those that live longer than 4.0 ps. These medians follow whichever modes still carry the heat, so more scattering can raise them.", "By frequency, in steps of 50 cm⁻¹ from zero, the shares of the heat are 57, 23, 8, 4, 1, 1, 0 and 1%, with 4% above 400. By branch, counted from the lowest at each wavevector, the first 6 carry 5, 34, 2, 1, 30 and 0%, and the other 120 together 28%.", "These are the 8 modes with the largest shares of the heat on this mesh of 125 wavevectors, each with its number of equivalent wavevectors, its frequency, speed and lifetime, and their joint share: branch 2 at q = (1/5, 0, 0), ×6, 22 cm⁻¹, 2.8 km/s, 22 ps, 18.7%; branch 5 at q = (1/5, 0, 0), ×6, 39 cm⁻¹, 4.9 km/s, 6.4 ps, 17.1%; branch 5 at q = (0, 0, 1/5), ×2, 51 cm⁻¹, 5.3 km/s, 6.6 ps, 9.3%; branch 2 at q = (1/5, 0, 1/5), ×12, 34 cm⁻¹, 2.8 km/s, 3.4 ps, 5.9%; branch 2 at q = (1/5, 1/5, 0), ×6, 38 cm⁻¹, 2.7 km/s, 5.1 ps, 3.3%; branch 5 at q = (1/5, 0, 1/5), ×12, 62 cm⁻¹, 4.0 km/s, 0.72 ps, 2.6%; branch 1 at q = (1/5, 0, 1/5), ×12, 32 cm⁻¹, 2.6 km/s, 1.6 ps, 2.3%; branch 2 at q = (2/5, 0, 0), ×6, 42 cm⁻¹, 2.2 km/s, 5.3 ps, 2.2%. The modes nearest Γ also stand for the longer waves that the mesh misses, so their shares, and those of the lowest frequencies, depend on the mesh. The four-phonon rates are sampled at random, so the lifetime and share of a mode that is scattered mostly that way can be far off.", "It would be 27% higher without four-phonon scattering, the same with one isotope of each element, and the same by relaxation times, which treat every collision as resisting the flow. Tunnelling between modes gives 52% of it, or 0.49 W/(m K), which is left out of the shares of the heat above. Our own correction for the longest sound waves, which phono3py's mesh samples poorly, gives 11% of the conductivity. In grains of 100 nm, whose walls scatter every phonon, it is 0.86 W/(m K), or 91% as much. Of the heat in those grains, tunnelling aside, half is carried below 49 cm⁻¹ and nine tenths below 195, and the lowest three branches carry 39%. With the bulk crystal's tunnelling, the conductivity within such a grain is 0.84 W/(m K) along a, 0.84 along b and 0.89 along c. Tunnelling isn't calculated again for the mean values without four-phonon scattering, with one isotope of each element and in grains, but is held at 0.49 W/(m K).", "By the fitted force constants, the lowest optical mode at Γ is 30 cm⁻¹, with 46% of its kinetic energy on O (32% on O3), 43% on Sr (35% on Sr1) and 10% on As; and the lowest mode of the waves that double the cell, at M, is 35 cm⁻¹, with 43% of its kinetic energy on O (34% on O3), 31% on Sr (16% on Sr1 and 15% on Sr2) and 18% on F. Under 40 cm⁻¹ the fit can be off by tens of cm⁻¹, and can hide a weak instability.", "At 300 K its phonons are strongly damped. Heat then also shifts their frequencies, which is left out, and can change the value by a third or more.", "A separate calculation of its harmonic spectrum, by frozen waves, found no imaginary mode at its own wavevectors."]}, "run_times": {"this_property": ["Drawing of randomly displaced supercells: 3 s on 4 vCPUs (AMD EPYC).", "r²SCAN single point, 38 runs: from 13 s (168 atoms, 1 k-point) to 45 s (210 atoms, 2 k-points) on 16 vCPUs, summing to 17 min.", "r²SCAN DFPT permittivity and Born charges with their ground state (42 atoms, 3×3×3 k-mesh, further k-points of its own for the field's response): 48 s on 16 vCPUs (AMD EPYC).", "phono3py and FourPhonon, phonon Boltzmann transport with three-phonon scattering and randomly sampled four-phonon processes, after a fit of force constants to given forces (42 atoms, 125 three-phonon q-points): 5.7 min on 16 vCPUs (AMD EPYC).", "Together these used 6.2 vCPU-hours."]}}